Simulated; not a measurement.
{"formula": "NaAgBe2F6", "space_group": "C2/c", "property": "Bader charges", "method": {"name": "r²SCAN, with Bader's analysis of the density", "program": "our DFT code", "known_error": "In our tests on over 100 crystals, our DFT code's and VASP's mean charges of an element differed by 0.01 e in the median, and by about 0.3 e at most, in perchlorates, where our DFT code's match a calculation with all the electrons."}, "notes": ["A Bader charge is not an oxidation state: in a salt it's usually smaller, and in an alloy it also counts how the atoms share the space.", "Our own script averages the atoms' charges, and gives any maximum of the density on a bond between two like atoms of a non-metal or metalloid to those atoms.", "The remaining notes are on the crystal's structure and ground state.", "r²SCAN puts Cu's and Ag's filled d levels too high, so such a compound's gap is typically 1 to 2 eV too narrow, and can close."], "values": {"mean_charges_e": {"Na": 0.91, "Ag": 0.81, "Be": 1.79, "F": -0.88}, "mean_basin_volumes_Å3": {"Na": 7.6, "Ag": 19.1, "Be": 1.3, "F": 14.5}}, "structure": {"cell": {"a": 9.844, "b": 9.531, "c": 5.083, "beta": 102.51}, "sites": [["Na", "4e", 0, 0.1012, 0.25], ["Ag", "4e", 0, 0.6929, 0.25], ["Be", "8f", 0.2125, 0.4148, 0.2627], ["F", "8f", 0.13, 0.0857, 0.6705], ["F", "8f", 0.1433, 0.2746, 0.1888], ["F", "8f", 0.1574, 0.4815, 0.5102]], "relaxed_in": "r²SCAN", "starting_structure": "a calculated one from the Alexandria database"}, "ground_state": {"method": "r²SCAN", "program": "our DFT code", "energy_above_hull_meV_per_atom": 2, "magnetic_order": "none"}, "run_times": {"this_property": ["Our DFT code, r²SCAN single point with Bader charges (20 atoms, 180 k-points): 10 s on 16 vCPUs (Intel Xeon)."]}}